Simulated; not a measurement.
{"material": "amorphous SiO₂/largely crystalline HfO₂ with an oxide layer of 75% Zr and 25% Pr", "family": "dipole layers between amorphous silica and largely crystalline hafnia", "design": {"dopant": "Pr", "codopant": "Zr", "share": 75}, "added_cations_1e14_per_cm2": {"Pr": 1.81, "Zr": 5.44}, "method": "Learned potentials made this structure. NEP89 quenched the two films, and PET-MAD relaxed them, and then, with every mass set to 25 u, melted the middle of the stack at 5000 K, held it at 3200 K for 4.5 ps, cooled it to 1400 K in 9 ps and then to 100 K, and relaxed it. r²SCAN in our DFT code at 500 eV (PAW, Γ point, dipole correction) then relaxed it for up to 12 steps, towards 0.12 eV/Å. Atoms tagged 0 stayed where the potentials put them, and those tagged 2 moved as one body. The undoped stacks' and crystalline oxides' values were calculated beforehand in our DFT code, with the same PAW files. A threshold shift is the vacuum step of a blank, which is the same stack with a layer of HfO₂, less this stack's. The learned potential is poor for open 4f shells, so it melted La in place of Pr, and only the DFT relaxation tells the two apart. There Pr is trivalent, with its 4f electrons held in the core, so their levels are left out of the gap.", "check_against_measurements": "This method missed its check: for six elements, differences between mean shifts were 0.32 V off, where 0.25 was allowed and predicting no change gives 0.44. That supports a large change's direction, and not its size. The other quantities are unchecked. No measured shift was compared for Pr. No measured shift was compared for Zr.", "limits": "There is no silicon channel, gate metal or fixed charge, and the layer was put at the interface by hand. The potentials have no explicit long-range electrostatics. PET-MAD's energies favour large dipoles more than r²SCAN's do, so it probably exaggerates differences between layers. The slab's free faces can set its gap. The melt's height is fixed by an assumed volume for each oxide, which the added thickness mostly repeats.", "note": "This is one small glass. Its step scatters from glass to glass by 0.6 to 1.2 V, depending on the layer, so only the mean of many is a prediction. A state's shares are as our DFT code divides it among the atoms, and another division would give other shares.", "caution": "Some of these results are doubtful; see the notes after them.", "zero_of_the_shifts": "The blank only adds HfO₂ to HfO₂, which should shift nothing, yet its vacuum step lies 0.26 ± 0.05 V from that of the stack with no layer, for an unknown cause. So the zero of these shifts is unsure by about that much, and those from the blank were mostly more negative than the measured ones.", "threshold_shift_of_all_cells_V": {"mean": -0.261, "standard_error": 0.068, "cells": 128, "mean_from_the_stack_with_no_layer": 0.004}, "r2SCAN": {"vacuum_step_hafnia_less_silica_eV": -2.211, "slab_gap_eV": 3.782, "highest_filled_state_shares": {"O": 0.94, "Si": 0.04, "Hf": 0.0, "Zr": 0.0, "Pr": 0.02}, "lowest_empty_state_shares": {"O": 0.4, "Si": 0.0, "Hf": 0.6, "Zr": 0.0, "Pr": 0.0}, "threshold_shift_V": 0.783, "largest_force_left_eV_per_angstrom": 0.106, "dopants": {"Pr": {"effective_coordination_number": 5.83, "oxygen_bond_angstrom": 2.487, "share_of_its_oxygens_on_Si": 0.5, "share_of_its_oxygens_on_Hf": 0.42}, "Zr": {"effective_coordination_number": 5.06, "oxygen_bond_angstrom": 2.056, "share_of_its_oxygens_on_Si": 0.46, "share_of_its_oxygens_on_Hf": 0.46}}, "Si_O_Si_bridges": 40, "oxygens_on_one_Si": 16, "O_O_bonds": 0}, "structure_from_the_learned_potentials": {"cell_angstrom": [10.5, 10.5, 29.0], "elements": "O Si Si Si O O O Si O O O Si Si O Si O Si Si Si O Si O O Si O O O Si Si O O O O O Si O O Si O O Si O O O O Si O O Si O O O O Si O Si O O O Si Si O O Si O O O O O O O O O O O O O O O Hf O O O Hf O O O Hf O O Hf O Hf O O O O Hf O O O Hf O O Hf O O Hf Hf Hf O O O Hf O Hf O O O O O Hf Hf Hf Hf O O O Hf Hf O O Hf O O O Hf Hf Hf O Hf O O O O O Zr Pr O O Zr O O O O O O Zr O Zr O O Zr Pr O Zr O", "tags": "00111100000110111001000110100110001110100111110011010100111110001101111012212111111212121221211121122221122121122121221212122111122212221121222111111111111111111111111", "positions_angstrom": [[3.377, 3.662, 5.809], [4.443, 4.417, 6.793], [7.287, 6.777, 8.877], [0.704, 3.122, 12.829], [7.352, 9.881, 11.185], [1.257, 7.436, 12.245], [4.053, 10.207, 8.258], [3.452, 9.07, 7.255], [10.32, 10.194, 5.623], [0.429, 7.787, 6.906], [9.6, 4.135, 7.121], [5.855, 9.698, 11.892], [4.348, 0.412, 9.67], [0.727, 4.237, 5.166], [6.46, 7.66, 16.761], [1.49, 9.817, 11.281], [0.678, 8.43, 11.161], [1.226, 7.245, 8.255], [0.24, 4.218, 8.239], [3.493, 5.291, 12.819], [5.361, 7.169, 6.738], [0.87, 9.965, 8.078], [9.397, 2.346, 5.132], [8.532, 9.237, 10.271], [0.656, 1.406, 9.897], [4.699, 8.564, 6.351], [1.441, 1.752, 12.381], [9.644, 3.925, 5.534], [10.428, 0.563, 8.753], [0.979, 4.426, 11.961], [9.119, 10.353, 9.308], [4.219, 6.012, 6.67], [7.773, 5.666, 7.765], [6.551, 6.678, 5.746], [1.675, 0.887, 11.038], [6.039, 5.495, 12.623], [9.753, 3.876, 9.506], [0.819, 9.331, 6.578], [3.142, 1.119, 10.468], [2.749, 7.837, 8.093], [1.814, 3.294, 6.012], [8.266, 8.02, 9.229], [2.827, 1.505, 15.349], [6.014, 1.794, 15.336], [3.503, 9.337, 14.236], [4.801, 4.488, 12.454], [6.019, 4.172, 6.401], [0.948, 5.666, 8.351], [8.275, 3.444, 10.125], [6.85, 3.691, 9.268], [9.992, 1.498, 7.5], [9.603, 8.828, 11.451], [1.41, 1.772, 5.602], [5.25, 3.33, 9.453], [2.364, 9.515, 6.127], [7.235, 5.285, 6.256], [6.132, 8.52, 12.93], [5.278, 1.699, 9.358], [0.698, 7.81, 9.677], [5.927, 3.385, 15.084], [7.388, 5.772, 11.796], [4.112, 3.984, 8.318], [5.928, 7.349, 8.265], [10.37, 1.303, 5.918], [8.108, 4.346, 11.503], [1.191, 3.634, 14.344], [1.483, 3.366, 7.61], [8.117, 10.434, 14.228], [2.138, 6.826, 15.191], [7.434, 3.836, 14.611], [4.803, 3.786, 10.969], [8.346, 4.826, 5.139], [5.394, 4.289, 16.314], [3.47, 5.104, 22.05], [10.469, 10.353, 22.047], [8.744, 1.662, 20.057], [6.969, 7.631, 21.86], [6.84, 8.959, 17.702], [1.689, 1.041, 20.225], [3.482, 7.648, 19.728], [7.218, 4.097, 18.685], [10.21, 9.581, 18.272], [5.47, 0.545, 12.738], [10.47, 3.63, 23.436], [1.54, 8.989, 16.506], [8.718, 2.336, 23.807], [1.883, 4.199, 17.007], [1.719, 0.967, 22.33], [0.748, 1.49, 17.838], [5.218, 7.589, 23.816], [3.47, 3.629, 23.433], [1.7, 8.892, 19.835], [5.221, 0.966, 22.33], [1.902, 3.565, 19.836], [1.754, 6.437, 20.292], [5.227, 1.184, 20.195], [3.468, 2.378, 21.847], [3.368, 8.335, 15.892], [4.817, 3.569, 19.17], [1.723, 4.776, 23.867], [3.469, 10.351, 22.044], [8.719, 6.222, 22.347], [1.719, 2.336, 23.801], [7.178, 7.62, 15.371], [1.705, 10.104, 18.215], [8.72, 10.033, 23.864], [10.47, 5.106, 22.055], [5.168, 10.327, 18.24], [10.468, 8.886, 23.443], [3.445, 2.259, 19.763], [3.444, 0.97, 18.218], [5.219, 2.335, 23.802], [10.462, 2.382, 21.849], [1.539, 5.174, 18.704], [5.22, 4.775, 23.866], [10.264, 8.156, 19.754], [10.46, 7.633, 21.861], [8.717, 7.59, 23.822], [8.509, 9.048, 20.117], [6.968, 2.379, 21.848], [4.895, 9.957, 16.248], [8.719, 0.969, 22.333], [6.868, 2.341, 19.603], [5.222, 6.218, 22.344], [6.971, 3.628, 23.435], [5.239, 9.009, 19.841], [5.293, 6.432, 20.099], [9.8, 2.517, 15.941], [1.383, 2.564, 16.132], [3.47, 8.884, 23.439], [6.971, 5.104, 22.052], [1.721, 10.032, 23.861], [0.142, 2.279, 19.681], [5.218, 10.031, 23.862], [1.717, 7.59, 23.814], [8.721, 4.777, 23.868], [6.952, 7.936, 19.786], [5.245, 5.2, 18.089], [6.97, 8.884, 23.442], [0.144, 6.754, 18.164], [1.72, 6.219, 22.344], [6.97, 10.351, 22.047], [3.467, 7.629, 21.859], [8.704, 6.504, 20.092], [4.95, 7.117, 16.643], [9.214, 5.528, 16.469], [8.74, 5.358, 18.376], [7.593, 1.794, 12.813], [8.26, 1.966, 10.694], [9.643, 2.882, 13.181], [0.222, 7.19, 15.974], [3.382, 6.028, 18.388], [3.496, 8.871, 18.061], [10.361, 5.939, 14.347], [10.156, 4.085, 18.918], [6.964, 6.567, 17.956], [6.91, 6.236, 10.328], [8.019, 8.415, 13.77], [6.807, 1.098, 18.073], [4.408, 0.568, 14.614], [9.567, 8.593, 15.331], [4.885, 9.682, 10.598], [1.662, 5.841, 13.277], [8.689, 0.16, 16.525], [5.056, 3.364, 13.65], [9.379, 4.182, 14.874], [8.315, 6.765, 12.621]]}, "structure_after_r2SCAN": {"cell_angstrom": [10.5, 10.5, 29.0], "elements": "O Si Si Si O O O Si O O O Si Si O Si O Si Si Si O Si O O Si O O O Si Si O O O O O Si O O Si O O Si O O O O Si O O Si O O O O Si O Si O O O Si Si O O Si O O O O O O O O O O O O O O O Hf O O O Hf O O O Hf O O Hf O Hf O O O O Hf O O O Hf O O Hf O O Hf Hf Hf O O O Hf O Hf O O O O O Hf Hf Hf Hf O O O Hf Hf O O Hf O O O Hf Hf Hf O Hf O O O O O Zr Pr O O Zr O O O O O O Zr O Zr O O Zr Pr O Zr O", "tags": "00111100000110111001000110100110001110100111110011010100111110001101111012212111111212121221211121122221122121122121221212122111122212221121222111111111111111111111111", "positions_angstrom": [[3.377, 3.662, 5.809], [4.443, 4.417, 6.793], [7.262, 6.737, 8.893], [0.766, 2.83, 12.787], [7.427, 9.797, 11.221], [1.225, 7.25, 12.226], [4.053, 10.207, 8.258], [3.452, 9.07, 7.255], [10.32, 10.194, 5.623], [0.429, 7.787, 6.906], [9.6, 4.135, 7.121], [5.906, 9.512, 11.825], [4.426, 0.37, 9.652], [0.727, 4.237, 5.166], [6.575, 7.155, 16.652], [1.683, 9.624, 11.255], [0.737, 8.326, 11.169], [1.226, 7.245, 8.255], [0.24, 4.218, 8.239], [3.561, 5.168, 12.808], [5.361, 7.169, 6.738], [0.87, 9.965, 8.078], [9.397, 2.346, 5.132], [8.61, 9.18, 10.278], [0.687, 1.277, 9.967], [4.699, 8.564, 6.351], [1.535, 1.468, 12.422], [9.644, 3.925, 5.534], [10.428, 0.563, 8.753], [1.088, 4.126, 11.922], [9.128, 10.288, 9.268], [4.219, 6.012, 6.67], [7.773, 5.666, 7.765], [6.551, 6.678, 5.746], [1.771, 0.704, 11.023], [6.132, 5.371, 12.662], [9.776, 3.8, 9.496], [0.819, 9.331, 6.578], [3.225, 1.04, 10.484], [2.749, 7.837, 8.093], [1.814, 3.294, 6.012], [8.277, 7.926, 9.321], [2.804, 0.997, 15.214], [5.907, 1.439, 15.23], [3.558, 8.838, 14.144], [4.883, 4.378, 12.439], [6.019, 4.172, 6.401], [0.948, 5.666, 8.351], [8.286, 3.356, 10.084], [6.884, 3.648, 9.21], [9.992, 1.498, 7.5], [9.706, 8.851, 11.464], [1.41, 1.772, 5.602], [5.285, 3.306, 9.413], [2.364, 9.515, 6.127], [7.235, 5.285, 6.256], [6.17, 8.317, 12.844], [5.32, 1.673, 9.325], [0.67, 7.77, 9.671], [5.937, 3.022, 14.983], [7.412, 5.67, 11.735], [4.112, 3.984, 8.318], [5.928, 7.349, 8.265], [10.37, 1.303, 5.918], [8.139, 4.249, 11.466], [1.195, 3.314, 14.328], [1.483, 3.366, 7.61], [8.159, 10.17, 14.212], [2.156, 6.363, 15.146], [7.486, 3.385, 14.549], [4.865, 3.741, 10.935], [8.346, 4.826, 5.139], [5.469, 3.891, 16.251], [3.592, 4.529, 21.934], [10.59, 9.778, 21.931], [8.857, 1.132, 19.929], [7.09, 7.056, 21.744], [6.946, 8.452, 17.599], [1.801, 0.495, 20.094], [3.591, 7.13, 19.617], [7.338, 3.576, 18.621], [10.344, 9.038, 18.204], [5.472, 0.318, 12.698], [10.592, 3.055, 23.32], [1.647, 8.519, 16.41], [8.84, 1.761, 23.691], [2.084, 3.625, 16.953], [1.841, 0.391, 22.214], [0.779, 0.953, 17.702], [5.34, 7.013, 23.699], [3.592, 3.053, 23.316], [1.83, 8.353, 19.753], [5.343, 0.39, 22.214], [2.011, 3.028, 19.734], [1.855, 5.892, 20.188], [5.341, 0.627, 20.072], [3.59, 1.802, 21.73], [3.459, 7.831, 15.788], [4.951, 3.025, 19.074], [1.845, 4.201, 23.75], [3.591, 9.775, 21.928], [8.841, 5.647, 22.231], [1.84, 1.761, 23.684], [7.248, 7.142, 15.235], [1.816, 9.591, 18.141], [8.841, 9.458, 23.748], [10.592, 4.531, 21.938], [5.28, 9.803, 18.126], [10.59, 8.31, 23.326], [3.564, 1.733, 19.643], [3.547, 0.466, 18.097], [5.341, 1.76, 23.686], [10.584, 1.806, 21.732], [1.652, 4.637, 18.591], [5.342, 4.2, 23.749], [10.402, 7.605, 19.657], [10.582, 7.058, 21.745], [8.838, 7.014, 23.706], [8.634, 8.492, 20.025], [7.09, 1.804, 21.731], [4.97, 9.478, 16.146], [8.84, 0.394, 22.216], [6.97, 1.805, 19.488], [5.343, 5.642, 22.227], [7.092, 3.053, 23.319], [5.354, 8.462, 19.738], [5.43, 5.88, 19.995], [9.834, 2.104, 15.848], [1.422, 2.096, 16.011], [3.591, 8.309, 23.323], [7.093, 4.529, 21.936], [1.842, 9.456, 23.744], [0.255, 1.749, 19.557], [5.34, 9.456, 23.745], [1.838, 7.014, 23.698], [8.843, 4.202, 23.752], [7.075, 7.407, 19.674], [5.358, 4.707, 18.045], [7.091, 8.308, 23.325], [0.264, 6.224, 18.065], [1.841, 5.644, 22.228], [7.092, 9.776, 21.931], [3.589, 7.054, 21.742], [8.83, 5.95, 20.001], [5.053, 6.648, 16.573], [9.282, 5.097, 16.389], [8.849, 4.828, 18.289], [7.615, 1.528, 12.749], [8.231, 1.867, 10.615], [9.691, 2.595, 13.059], [0.251, 6.811, 15.91], [3.492, 5.517, 18.312], [3.595, 8.367, 17.971], [10.354, 5.619, 14.248], [10.273, 3.547, 18.789], [7.092, 6.059, 17.843], [6.829, 6.13, 10.305], [8.048, 8.185, 13.736], [6.92, 0.596, 17.94], [4.427, 0.099, 14.537], [9.598, 8.257, 15.312], [5.001, 9.593, 10.493], [1.683, 5.608, 13.176], [8.857, -0.194, 16.503], [5.124, 3.18, 13.549], [9.425, 3.814, 14.784], [8.408, 6.698, 12.431]]}, "notes_on_the_results": {"known_limit": "Where our DFT code holds a lanthanide's 4f shell in the core, it uses pslibrary's PAW files with an added f projector. That projector was set by agreement with VASP, so a repeat in VASP isn't wholly independent. "}, "run_times": ["melt and quench of 2 cells with the learned potential PET-MAD, 64 runs (167 atoms): 2,138 to 7,939 s each on 4 vCPUs (AMD EPYC, Intel Xeon).", "r²SCAN relaxation in our DFT code, 128 runs (167 atoms): 136 to 1,283 s each on 16 vCPUs (AMD EPYC, Intel Xeon).", "HSE06 single point in our DFT code, 4 runs (167 atoms): 531 to 1,352 s each on 16 vCPUs (AMD EPYC, Intel Xeon)."]}